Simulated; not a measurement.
{"formula": "HgCdSnSe4", "space_group": "I-4", "property": "spin–orbit splittings at the band edges", "method": {"name": "r²SCAN with spin–orbit coupling", "program": "dft", "known_error": "In our tests on 11 semiconductors with no atom heavier than tellurium, r²SCAN's split-off energies were typically 5% under the measured ones (in Carrier and Wei, arXiv:cond-mat/0403409), while its gaps are usually too narrow, and its spin splittings have had only one test against measurement (Sakano et al., arXiv:1205.3005)."}, "notes": ["The bands, and so the gap, were made self-consistent with spin–orbit coupling, with no atom moved.", "The remaining notes are on the crystal's structure and ground state.", "Without spin–orbit coupling, a narrow gap in r²SCAN+rVV10 of a compound of Sb, Te, Hg or Tl can be too wide as well as too narrow.", "With spin–orbit coupling a gap in r²SCAN+rVV10 is usually too narrow, so it needn't be nearer the real one than the gap without."], "structure": {"cell": {"a": 5.83, "c": 11.61}, "sites": [["Hg", "2a", 0, 0, 0], ["Cd", "2c", 0, 0.5, 0.25], ["Sn", "2b", 0, 0, 0.5], ["Se", "8g", 0.2099, 0.2697, 0.637]], "relaxed_in": "r²SCAN+rVV10", "starting_structure": "a calculated one from the Open Quantum Materials Database"}, "values": {"r²SCAN_gap_without_the_coupling_eV": 0.85, "r²SCAN_gap_with_the_coupling_eV": 0.74, "valence_top_at": "Γ", "conduction_bottom_at": "Γ", "valence_split_off_energy_eV": 0.34, "valence_spin_splitting_meV": 0, "valence_spin_splitting_coefficient_α_eV_Å": 0.21, "conduction_spin_splitting_meV": 0, "conduction_spin_splitting_coefficient_α_eV_Å": 0.06}, "ground_state": {"method": "r²SCAN+rVV10", "program": "dft", "energy_above_hull_meV_per_atom": 14, "magnetic_order": "none"}, "notes_on_the_results": {"notes": ["Without the coupling, the valence edge at Γ has three levels within 186 meV. With it, the second pair of levels there lies 99 meV lower than the first, and the third 427 meV lower. That fits one threefold level which the crystal field has split, with a split-off energy of 340 meV, though the levels' orbitals weren't examined.", "Without the coupling, the conduction edge isn't a threefold level that lies clear of the other bands, so it gets no split-off energy.", "Spins at the valence edge: the band's two branches lie within 1 meV of each other. Near Γ they part by 2αk, with a linear coefficient α of 0.21 eV Å across [0 0 1] and next to nothing along it. The two branches carry next to no spin.", "Spins at the conduction edge: the band's two branches lie within 1 meV of each other. Near Γ they part by 2αk, with a linear coefficient α of 0.06 eV Å across [0 0 1] and next to nothing along it. The spins turn the opposite way to k as k goes round the point, in Dresselhaus's pattern. Their component along any one axis makes up at most 50% of their squared length, with each direction of k weighted by its splitting squared. Rashba's pattern makes up 0% of the spins' squared length, with the same weights."]}, "run_times": {"this_property": ["r²SCAN single point, 2 runs (7 atoms): 8 s (200 k-points) and 16 s (4×4×4 k-mesh) on 4 vCPUs (Intel Xeon).", "r²SCAN single point with band energies, 2 runs (7 atoms, 128 k-points): 16 s (bands at 3 k-points) and 32 s (bands at 97 k-points) on 4 vCPUs (Intel Xeon).", "r²SCAN+SOC single point with band energies (7 atoms, 75 k-points, with a search for the band edges over many further k-points): 42 s on 16 vCPUs (Intel Xeon).", "Together these used 16 vCPU-minutes."]}}